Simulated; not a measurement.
{"formula": "BaIrIn2", "space_group": "Cmcm", "property": "electric field gradients and quadrupole couplings", "method": {"name": "r²SCAN", "program": "dft", "known_error": "These runs use's own PAW data, which differ from the ground state's."}, "notes": ["The gradients are for atoms at rest. Vzz is the tensor's principal value of largest size. A coupling is the size of eQVzz/h, for the isotope's tabulated quadrupole moment Q (Stone, IAEA, INDC(NDS)-0833, 2021).", "Spin–orbit coupling is left out, which can move the gradients at and beside Ir and In. In our tests it moved some heavy elements' by next to nothing, and Bi's in Bi₂Se₃ by over half."], "caution": "Some of these results are doubtful; see the notes after them.", "structure": {"cell": {"a": 4.48, "b": 11.663, "c": 8.067}, "sites": [["Ba", "4c", 0, 0.0513, 0.25], ["Ir", "4c", 0, 0.7824, 0.25], ["In", "8f", 0, 0.3322, 0.0558]], "relaxed_in": "r²SCAN", "starting_structure": "a measured one from the Crystallography Open Database"}, "values": {"sites": {"Ba": {"Vzz_1e21_V_per_m2": 9.96, "asymmetry": 0.88, "isotope": "137Ba", "quadrupole_coupling_size_MHz": 56.8, "highest_NQR_line_MHz": 31.9}, "Ir": {"Vzz_1e21_V_per_m2": 21.0, "asymmetry": 0.22, "Vzz_axis": "along b", "isotope": "191Ir", "quadrupole_coupling_size_MHz": 414, "highest_NQR_line_MHz": 209}, "In": {"Vzz_1e21_V_per_m2": 11.1, "asymmetry": 0.01, "isotope": "115In", "quadrupole_coupling_size_MHz": 206, "highest_NQR_line_MHz": 34.4}}}, "ground_state": {"method": "r²SCAN", "program": "dft", "energy_above_hull_meV_per_atom": 0, "magnetic_order": "none"}, "notes_on_the_results": {"notes": ["By Löwdin's projections in the DFT code, Ir's d orbitals hold 8.27 electrons, and dxy + dx²−y² − (dxz + dyz)/2 − dz² is −0.11, with z along the axis of Vzz. These counts move charge from anions to cations, so they compare only between sites with like neighbours, and to about 0.03 electron. A positive imbalance makes Vzz more positive, but uneven p orbitals, which aren't counted, often outweigh it.", "The gradient at Ir is less sure than the known error says.", "At Ba and In, a coarser mesh of k-points may change the gradient by up to a quarter, or by 0.04 × 10²¹ V/m² where it is small.", "Where the asymmetry is near 1, Vzz's sign and axis say little."]}, "run_times": {"this_property": ["r²SCAN single point with electric field gradients (8 atoms, 1,944 k-points): 77 s on 4 vCPUs (Intel Xeon).", "r²SCAN single point with electric field gradients on a coarser k-mesh as a check (8 atoms, 864 k-points): 91 s on 4 vCPUs (Intel Xeon).", "r²SCAN single point (8 atoms, 480 k-points): 42 s on 4 vCPUs (Intel Xeon).", "Together these used 14 vCPU-minutes."]}}